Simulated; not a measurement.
{"formula": "InP", "crystal": "InP", "space_group": "F-43m", "property": "how much a point defect lowers the lattice thermal conductivity", "of": {"defect": "Al on In's site", "site": "4a (0, 0, 0)", "charge": 0, "unpaired_electrons": 0, "guest's_distance_from_that_site_in_r²SCAN_Å": 0.0, "masses_amu": {"Al": 27.0, "In": 114.8}, "1e20_per_cm3_as_percent_of_the_atoms": 0.26}, "series": ["Defects on In's site in InP, at a charge of 0, as scatterers of heat", "Al on In's site in InP, at each charge, as a scatterer of heat", "Al on In's site in different crystals, at a charge of 0, as a scatterer of heat"], "method": {"programs": "VASP 6.6.1 for the forces, phono3py 4.13 for three-phonon scattering and the Boltzmann equation, FourPhonon 1.3 for four-phonon scattering, and our own scripts for the sum over the three lowest branches, isotope scattering (by Tamura's formula), relaxations, force constants and T-matrix", "steps": ["The defect's spin and starting structure were taken from a separate search of ours in VASP, among several structures. By that search's energies in r²SCAN+rVV10, set against HSE06's band edges, this is its stable charge for Fermi levels from 0 to 1.42 eV above the valence-band top, in a gap of 1.42 eV.", "It was relaxed in r²SCAN in supercells of 64 and 216 sites, and from r²SCAN's structure in HSE06 and in PBEsol in 64, each at that method's own lattice constants. Since one k-point can distort a defect in the small supercell, r²SCAN relaxed it there with 4 symmetric ones, and the force that one alone then leaves was taken out of the other two methods' relaxations. Its distances and stretching constants are given for the large supercell in r²SCAN, and for the small one in the other two.", "In each of those, force constants were calculated for the guest and its first neighbours, and for any far-moved or spin-bearing atoms and their neighbours, by moves of ±0.02 Å, with symmetry used for equivalent atoms. In r²SCAN's small supercell that was done for the nearest 17 atoms, out to about the second neighbours, and every method takes the outer ones' part from there. HSE06 and PBEsol take the change from the small supercell to the large one from r²SCAN. Further out, to about 12 Å, the change in the force constants comes from the defect's strain and the pure crystal's third-order constants.", "Each phonon's rate of scattering is the T-matrix's, which holds to all orders for one defect in an endless crystal (after Mingo and others, 2010). It's averaged over the defect's orientations, multiplied by the concentration, and added to the phonon's other rates. A rate that is given for a frequency is a weighted mean over the phonons within about 12% of it, each scaled to it as the fourth power (or within about 20% and as the square, for the pure crystal's). So near a sharp resonance it can be far from the rate at that very frequency. Mass and bonds interfere, so their separate parts don't add up to the whole. A resonance here is a frequency at which one scattering channel's phase shift rises through an odd multiple of π/2, where that channel scatters as strongly as it can. It may be sharp or very broad, and is counted only if the shift goes on by at least 0.1π before it falls back. The shifts are found with the crystal's spectrum smoothed over about 0.2% of its highest frequency, so a resonance that needs a sharper feature of that spectrum, such as a flat band's edge, isn't counted. In 200 tests on coarser grids of frequencies and wavevectors, 96% gave the same result within 3%. In the others the lowest resonance moved by up to 60%, or was found on only one grid.", "The pure crystal was relaxed in each method, at 0 K and with no thermal expansion. HSE06's was relaxed in r²SCAN with the hybrid's change in the forces and stress added, as found in a supercell of 64 atoms.", "Its harmonic force constants come from moving each atom by ±0.02 Å, in r²SCAN in a supercell of 216 atoms. HSE06's and PBEsol's are those, plus the method's own difference from r²SCAN in 64 atoms. Each supercell has one k-point, away from Γ, and a cutoff of 420 eV. The host's In has its d shell in the PAW core. The dipoles' long-range part has VASP's Born charges in PBEsol, and the electronic permittivity in r²SCAN from our DFT code. It's multiplied by 1.01 in HSE06 and 0.87 in PBEsol, as fitted to their distant force constants.", "Its third- and fourth-order constants were fitted to the forces in small, randomly shaken supercells, in r²SCAN and in PBEsol. HSE06 has no fit of its own. It takes r²SCAN's, with the third order multiplied by 1.04, the ratio of the two methods' cubic forces in one shaken supercell.", "The conductivity is the lattice's alone, with three-phonon, four-phonon and natural isotope scattering, and is a mean over directions unless one is named. Relaxation times were summed over a mesh of 29,791 wavevectors, except in the three lowest branches, which our own script summed over 6,000 distinct ones that crowd towards Γ. There the three- and four-phonon rates are interpolated, with the three-phonon ones near Γ calculated on meshes two and four times as fine. For longer waves than were calculated, both are taken to fall as the square of the frequency. What the full solution of the Boltzmann equation adds to the relaxation times' result was taken from a mesh of 9,261 wavevectors, and the tunnelling between branches was added."], "known_error": "This method missed our pass mark against measurements at 300 K. For 11 impurities that give few free carriers, r²SCAN's added thermal resistivity is typically off by a factor of 1.6, either way, where the mark was 1.5. The worst three are off by 2.5 to 3, and the conductivity itself typically by 22%. Of 21 pairs of their samples that differ clearly, 15 are in the right order. A twelfth impurity gave no result. The change in the force constants is cut off beyond the nearest atoms, in every method alike. Against r²SCAN's own forces for a frozen sound wave, on ten dopants, that put the bonds' part of the scattering off by about 10% in the middle of the acoustic band, and by a typical factor of 1.5 (2.7 at worst) at the lowest frequencies tested, either way. Against published calculations of 12 defects, r²SCAN's added resistivity is within 40% for nine. For three shallow dopants it's about two to four times smaller than theirs, which we haven't explained."}, "results": {"r²SCAN": {"mean_conductivity_at_300_K_W_per_m_K": {"pure": 63.4, "1e17 per cm³": 63.3, "1e18 per cm³": 62.5, "1e19 per cm³": 56.0, "1e20 per cm³": 33.7, "1e21 per cm³": 13.7}, "defects_per_cm3_that_lower_it_by": {"a tenth": 8.2e+18, "half": 1.2e+20}, "with_1e20_defects_per_cm3": {"fall_at_300_K_percent": 47, "added_thermal_resistivity_at_300_K_m_K_per_kW": 14, "conductivity_at_300_K_with_part_of_the_scattering_W_per_m_K": {"the change of mass alone": 35.8, "the change of the bonds alone": 49.1}, "other_conductivities_W_per_m_K": {"at 200 K": {"pure": 114, "with_defects": 47.7}, "at 400 K": {"pure": 41.8, "with_defects": 25.9}, "at 600 K": {"pure": 23.1, "with_defects": 17.1}, "with boundaries that limit free paths to 20 nm, at 300 K": {"pure": 5.05, "with_defects": 3.98}, "with boundaries that limit free paths to 100 nm, at 300 K": {"pure": 14.2, "with_defects": 9.2}, "with boundaries that limit free paths to 1000 nm, at 300 K": {"pure": 36.9, "with_defects": 20.2}}, "below_which_half_of_the_heat_is_carried_by_relaxation_times_at_300_K": {"frequency_THz": {"pure": 1.5}, "free_path_nm": {"pure": 620}}, "mean_scattering_rates_of_phonons_at_300_K_per_ns": {"0.5 THz": {"by_the_defects": 0.035, "by_their_mass_alone": 0.029, "by_their_bonds_alone": 0.0053, "in_the_pure_crystal": 1.2}, "1 THz": {"by_the_defects": 0.71, "by_their_mass_alone": 0.52, "by_their_bonds_alone": 0.14, "in_the_pure_crystal": 5.0}, "1.5 THz": {"by_the_defects": 5.4, "by_their_mass_alone": 3.4, "by_their_bonds_alone": 2.0, "in_the_pure_crystal": 5.9}, "2 THz": {"by_the_defects": 22, "by_their_mass_alone": 16, "by_their_bonds_alone": 16, "in_the_pure_crystal": 20}}}, "lowest_resonance": {"frequency_THz": 3.1}, "the_guest's_neighbours": [{"to": "4 P", "distance_Å": 2.4, "stretching_constant_eV_per_Å2": 5.3}], "In's_neighbours_in_the_pure_crystal": [{"to": "4 P", "distance_Å": 2.58, "stretching_constant_eV_per_Å2": 5.6}], "principal_stiffnesses_against_moving_that_atom_alone_eV_per_Å2": {"Al": [9.6, 9.6, 9.6], "In in the pure crystal": [9.1, 9.1, 9.1]}}, "HSE06": {"mean_conductivity_at_300_K_W_per_m_K": {"pure": 70.2, "1e17 per cm³": 70.0, "1e18 per cm³": 69.0, "1e19 per cm³": 61.9, "1e20 per cm³": 37.3, "1e21 per cm³": 14.9}, "defects_per_cm3_that_lower_it_by": {"a tenth": 8.1e+18, "half": 1.2e+20}, "with_1e20_defects_per_cm3": {"fall_at_300_K_percent": 47, "added_thermal_resistivity_at_300_K_m_K_per_kW": 13, "conductivity_at_300_K_with_part_of_the_scattering_W_per_m_K": {"the change of mass alone": 39.1, "the change of the bonds alone": 57.0}, "other_conductivities_W_per_m_K": {"at 200 K": {"pure": 124, "with_defects": 52.6}, "at 400 K": {"pure": 46.4, "with_defects": 28.6}, "at 600 K": {"pure": 26.5, "with_defects": 19.3}, "with boundaries that limit free paths to 20 nm, at 300 K": {"pure": 5.17, "with_defects": 4.1}, "with boundaries that limit free paths to 100 nm, at 300 K": {"pure": 14.8, "with_defects": 9.65}, "with boundaries that limit free paths to 1000 nm, at 300 K": {"pure": 39.8, "with_defects": 21.9}}, "below_which_half_of_the_heat_is_carried_by_relaxation_times_at_300_K": {"frequency_THz": {"pure": 1.6}, "free_path_nm": {"pure": 690}}, "mean_scattering_rates_of_phonons_at_300_K_per_ns": {"0.5 THz": {"by_the_defects": 0.03, "by_their_mass_alone": 0.026, "by_their_bonds_alone": 0.0034, "in_the_pure_crystal": 1.1}, "1 THz": {"by_the_defects": 0.58, "by_their_mass_alone": 0.45, "by_their_bonds_alone": 0.087, "in_the_pure_crystal": 4.9}, "1.5 THz": {"by_the_defects": 4.0, "by_their_mass_alone": 2.8, "by_their_bonds_alone": 1.1, "in_the_pure_crystal": 4.6}, "2 THz": {"by_the_defects": 17, "by_their_mass_alone": 13, "by_their_bonds_alone": 9.7, "in_the_pure_crystal": 17}}}, "lowest_resonance": {"frequency_THz": 3.2}, "the_guest's_neighbours": [{"to": "4 P", "distance_Å": 2.41, "stretching_constant_eV_per_Å2": 5.2}], "In's_neighbours_in_the_pure_crystal": [{"to": "4 P", "distance_Å": 2.56, "stretching_constant_eV_per_Å2": 5.8}], "principal_stiffnesses_against_moving_that_atom_alone_eV_per_Å2": {"Al": [9.7, 9.7, 9.7], "In in the pure crystal": [9.4, 9.4, 9.4]}}, "PBEsol": {"mean_conductivity_at_300_K_W_per_m_K": {"pure": 52.4, "1e17 per cm³": 52.4, "1e18 per cm³": 51.8, "1e19 per cm³": 47.1, "1e20 per cm³": 29.9, "1e21 per cm³": 12.9}, "defects_per_cm3_that_lower_it_by": {"a tenth": 9.9e+18, "half": 1.5e+20}, "with_1e20_defects_per_cm3": {"fall_at_300_K_percent": 43, "added_thermal_resistivity_at_300_K_m_K_per_kW": 14, "conductivity_at_300_K_with_part_of_the_scattering_W_per_m_K": {"the change of mass alone": 31.6, "the change of the bonds alone": 42.2}, "other_conductivities_W_per_m_K": {"at 200 K": {"pure": 97.6, "with_defects": 43.7}, "at 400 K": {"pure": 34.2, "with_defects": 22.6}, "at 600 K": {"pure": 18.5, "with_defects": 14.4}, "with boundaries that limit free paths to 20 nm, at 300 K": {"pure": 4.65, "with_defects": 3.72}, "with boundaries that limit free paths to 100 nm, at 300 K": {"pure": 12.4, "with_defects": 8.38}, "with boundaries that limit free paths to 1000 nm, at 300 K": {"pure": 30.6, "with_defects": 18.0}}, "below_which_half_of_the_heat_is_carried_by_relaxation_times_at_300_K": {"frequency_THz": {"pure": 1.4}, "free_path_nm": {"pure": 630}}, "mean_scattering_rates_of_phonons_at_300_K_per_ns": {"0.5 THz": {"by_the_defects": 0.04, "by_their_mass_alone": 0.033, "by_their_bonds_alone": 0.0052, "in_the_pure_crystal": 1.5}, "1 THz": {"by_the_defects": 0.86, "by_their_mass_alone": 0.62, "by_their_bonds_alone": 0.16, "in_the_pure_crystal": 4.5}, "1.5 THz": {"by_the_defects": 7.1, "by_their_mass_alone": 4.6, "by_their_bonds_alone": 2.9, "in_the_pure_crystal": 9.6}, "2 THz": {"by_the_defects": 31, "by_their_mass_alone": 26, "by_their_bonds_alone": 23, "in_the_pure_crystal": 27}}}, "lowest_resonance": {"frequency_THz": 2.9}, "the_guest's_neighbours": [{"to": "4 P", "distance_Å": 2.41, "stretching_constant_eV_per_Å2": 5.2}], "In's_neighbours_in_the_pure_crystal": [{"to": "4 P", "distance_Å": 2.57, "stretching_constant_eV_per_Å2": 5.6}], "principal_stiffnesses_against_moving_that_atom_alone_eV_per_Å2": {"Al": [9.3, 9.3, 9.3], "In in the pure crystal": [8.9, 8.9, 8.9]}}}, "agreement": "At 300 K, 1e20 of these defects per cm³ lower the mean conductivity by 47% in r²SCAN, 47% in HSE06 and 43% in PBEsol. So the methods agree closely on the added resistivity, whose largest value is 1.14 times the smallest. Beside that of the In that it replaces, the guest's mean stiffness is 5% higher in r²SCAN, 4% higher in HSE06 and 5% higher in PBEsol. In every method the change of mass alone scatters more than that of the bonds. The lowest resonance is at 3.1 THz in r²SCAN, 3.2 THz in HSE06 and 2.9 THz in PBEsol.", "structure": {"host": {"cell_in_Å": {"r²SCAN": {"a": 5.947}, "HSE06": {"a": 5.922}, "PBEsol": {"a": 5.932}}, "sites_in_r²SCAN": [["In", "4a", 0.0, 0.0, 0.0], ["P", "4c", 0.25, 0.25, 0.25]], "starting_structure": "a measured one from the Crystallography Open Database"}, "the_guest's_place_in_r²SCAN_as_fractions_of_the_cell": [0.0, 0.0, 0.0], "nearby_atoms_in_r²SCAN_in_Å_from_the_guest_with_x_along_a_and_y_in_the_plane_of_a_and_b": [["Al", 0.0, 0.0, 0.0], ["P", 1.39, 1.39, 1.39], ["P", -1.39, -1.39, 1.39], ["P", -1.39, 1.39, -1.39], ["P", 1.39, -1.39, -1.39], ["In", 2.94, 2.94, 0.0], ["In", -2.94, -2.94, 0.0], ["In", -2.94, 0.0, -2.94], ["In", 0.0, 2.94, -2.94], ["In", 2.94, 0.0, 2.94], ["In", 0.0, -2.94, 2.94], ["In", 2.94, -2.94, 0.0], ["In", 0.0, -2.94, -2.94], ["In", 2.94, 0.0, -2.94], ["In", -2.94, 2.94, 0.0], ["In", -2.94, 0.0, 2.94], ["In", 0.0, 2.94, 2.94]]}, "notes": {"on all the methods": ["These values are for this defect alone, spread at random, with no clusters or precipitates. The higher concentrations may be far more than the crystal can dissolve.", "Spin–orbit coupling is left out.", "In r²SCAN, the added resistivity at 1e20 per cm³ changes by 1.5% without the finest mesh of wavevectors, by relaxation times, and by 2.2% if the second neighbours' own force constants come from the strain alone.", "The pure crystal's own force constants and scattering rates were calculated once beforehand, in 161 core-hours, which the runs below leave out."]}, "run_times": ["r²SCAN relaxation in VASP, 2 runs (64 to 216 atoms): 463 to 1,236 s each on 32 vCPUs (Intel Xeon).", "r²SCAN relaxation in VASP (64 atoms): 51 s on 16 vCPUs (Intel Xeon).", "r²SCAN force constants in VASP (64 atoms): 764 s on 16 vCPUs (AMD EPYC).", "the change in the force constants, and the supercell's stability, 4 runs: 1 to 2 s each on 4 vCPUs (AMD EPYC, Intel Xeon).", "r²SCAN force constants in VASP, 2 runs (216 atoms): 893 to 1,178 s each on 32 vCPUs (Intel Xeon).", "the T-matrix, and the Boltzmann equation in phono3py, 3 runs: 399 to 456 s each on 16 vCPUs (AMD EPYC).", "the scattering's phase shifts, for any resonances, 3 runs: 75 to 102 s each on 16 vCPUs (AMD EPYC).", "HSE06 relaxation in VASP (64 atoms): 380 s on 16 vCPUs (Intel Xeon).", "HSE06 force constants in VASP (64 atoms): 1,437 s on 16 vCPUs (AMD EPYC).", "PBEsol relaxation in VASP (64 atoms): 95 s on 16 vCPUs (AMD EPYC).", "PBEsol force constants in VASP (64 atoms): 210 s on 16 vCPUs (AMD EPYC)."]}